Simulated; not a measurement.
{"formula": "Mn5Al2B2", "space_group": "Cmce", "property": "electric field gradients and quadrupole couplings", "method": {"name": "r²SCAN", "program": "dft", "known_error": "In our tests on 74 crystals, none a known magnet or with a U, 83 quadrupole couplings lay typically 10% from the measured ones, but small ones can be far off, and in four salts with nearly degenerate d orbitals Fe's Mössbauer splittings were mostly 1.6 to 3 times too large."}, "notes": ["The gradients are for atoms at rest. Vzz is the tensor's principal value of largest size. A coupling is the size of eQVzz/h, for the isotope's tabulated quadrupole moment Q (Stone, IAEA, INDC(NDS)-0833, 2021). A site's number counts its element's sites in the structure's order.", "The gradients are those of the magnetic state, whose order, uneven filling of the orbitals or slight distortion can give a site a gradient or an asymmetry that the structure's symmetry forbids. Where it makes a site's atoms differ, the largest is given. An NQR line leaves out the hyperfine field of that order, which would split it.", "The remaining notes are on the crystal's structure and ground state.", "r²SCAN can give a metal moments that are too large, or that the real one lacks, and can choose the wrong order."], "caution": "Some of these results are doubtful; see the notes after them.", "values": {"sites": {"Mn1": {"Vzz_1e21_V_per_m2": -5.25, "asymmetry": 0.97, "isotope": "55Mn", "quadrupole_coupling_size_MHz": 41.9, "highest_NQR_line_MHz": 11.1}, "Mn2": {"Vzz_1e21_V_per_m2": -2.32, "asymmetry": 0.91, "isotope": "55Mn", "quadrupole_coupling_size_MHz": 18.5, "highest_NQR_line_MHz": 4.96}, "Al": {"Vzz_1e21_V_per_m2": 2.23, "asymmetry": 0.85, "Vzz_axis": "at 88° to its shortest bond (to Mn)", "isotope": "27Al", "quadrupole_coupling_size_MHz": 7.9, "highest_NQR_line_MHz": 2.14}, "B": {"Vzz_1e21_V_per_m2": 0.16, "asymmetry": 0.18, "isotope": "11B", "quadrupole_coupling_size_MHz": 0.155, "highest_NQR_line_MHz": 0.078}}}, "structure": {"cell": {"a": 13.573, "b": 5.518, "c": 5.483}, "sites": [["Mn", "4a", 0, 0, 0], ["Mn", "16g", 0.1067, 0.1779, 0.3181], ["Al", "8d", 0.2335, 0, 0], ["B", "8f", 0, 0.1139, 0.6157]], "relaxed_in": "r²SCAN", "starting_structure": "a calculated one from the Alexandria database"}, "ground_state": {"method": "r²SCAN", "program": "dft", "energy_above_hull_meV_per_atom": 108, "magnetic_order": "antiferromagnetic"}, "notes_on_the_results": {"notes": ["By Löwdin's projections, Al's p orbital along the axis of Vzz holds 0.73 electrons, and the two across it 0.89 each on average. These counts move charge from anions to cations, so they compare only between sites with like neighbours, and to about 0.03 electron. In our tests an imbalance of under 0.2 electron followed the gradient poorly.", "At Mn1, Mn2 and B, a coarser mesh of k-points may change the gradient by up to a quarter, or by 0.04 × 10²¹ V/m² where it is small.", "Where the asymmetry is near 1, Vzz's sign and axis say little."]}, "run_times": {"this_property": ["r²SCAN single point with electric field gradients, 2 runs (36 atoms, spin-polarised): 86 s (128 k-points) and 2.6 min (252 k-points) on 16 vCPUs (AMD EPYC).", "r²SCAN single point (36 atoms, 240 k-points, spin-polarised): 2.9 min on 16 vCPUs (AMD EPYC).", "Together these used 1.8 vCPU-hours."]}}